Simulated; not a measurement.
{"formula": "Ni6MnO8", "space_group": "Fm-3m", "property": "lattice thermal conductivity", "of": {"temperature_K": 600}, "method": {"name": "the phonons' Boltzmann equation with three-phonon, four-phonon and isotope scattering but none by spins, and wave-like tunnelling between branches, on forces from r²SCAN+U", "program": "The DFT code, phono3py 4.13 and FourPhonon 1.3, with our own scripts for the force constants", "known_error": "In our test of r²SCAN near 300 K on 44 crystals that are bonded in three dimensions, it lay typically 13% above single crystals' measured values and 50% above polycrystals', and one in ten was off by a factor of 2. None of those was a metal or a magnet, or held hydrogen."}, "notes": ["The conductivity is a mean over directions, for the perfect lattice as it is at 0 K, whether or not that survives to this temperature.", "The force constants were fitted to the forces in 42 randomly displaced supercells, with Born charges found by perturbation theory with PBEsol+U, on the crystal as relaxed in that, with a U of 3.9 eV on Mn and 6.2 eV on Ni.", "The strongest bonds set the cubic forces' share, which says little of a loosely held atom.", "The carriers' medians are weighted by the heat that each mode carries, and that of the free path needn't be the product of the other two. These medians follow whichever modes still carry the heat, so more scattering can raise them.", "Branches are counted from the lowest at each wavevector.", "The phonons' mesh has 729 wavevectors, and a listed mode's share of the heat is that of all its equivalent wavevectors together. The modes nearest Γ also stand for the longer waves that the mesh misses, so their shares, and those of the lowest frequencies, depend on the mesh.", "Tunnelling between branches is in the conductivity, and is left out of the shares of the heat and of the medians.", "The grains' walls are taken to scatter every phonon.", "An element's sites are numbered in the order in which the structure lists them.", "The heat capacity and the diffusivity too are the vibrations' alone.", "Wavevectors q are in the reciprocal axes of the conventional cell.", "The remaining notes are on the crystal's structure and ground state.", "In our tests on oxides, the gap in r²SCAN with a U missed measured ones by 0.5 eV on average, and was about as often too wide as too narrow.", "r²SCAN+U can choose the wrong magnetic order, or give one to a crystal that really has none."], "caution": "The crystal's structure or ground state is in some doubt; see the notes after the results.", "values": {"conductivity_W_per_m_K": 7.5, "isotopically_pure_conductivity_W_per_m_K": 7.6, "conductivity_in_100_nm_grains_W_per_m_K": 4.6, "frequency_below_which_heat_is_carried_in_100_nm_grains_cm-1": {"50%": 102, "90%": 268}, "percent_of_heat_by_the_lowest_three_branches_in_100_nm_grains": 75, "lattice_thermal_diffusivity_mm2_per_s": 1.9, "isochoric_heat_capacity_MJ_per_m3_K": 4.01, "heat_carriers": {"median_free_path_nm": 46, "median_speed_km_per_s": 3.7, "median_lifetime_ps": 12, "percent_of_heat_capacity_that_carries_half_the_heat": 0.3}, "frequency_below_which_heat_is_carried_cm-1": {"50%": 65, "90%": 196}, "percent_of_heat_by_frequency_cm-1": {"0 to 50": 31, "50 to 100": 35, "100 to 150": 19, "150 to 200": 5, "200 to 250": 3, "250 to 300": 3, "over 300": 4}, "percent_of_heat_by_branch": {"1": 40, "2": 23, "3": 22, "4": 1, "5": 1, "6": 2, "7 to 45": 11}, "modes_that_carry_the_most_heat": [{"branch": 3, "at": "q = (1/9, 1/9, 1/9)", "equivalent_wavevectors": 8, "frequency_cm-1": 53, "speed_km_per_s": 6.8, "lifetime_ps": 29, "percent_of_heat": 11.4}, {"branch": 2, "at": "q = (2/9, 0, 0)", "equivalent_wavevectors": 6, "frequency_cm-1": 33, "speed_km_per_s": 3.7, "lifetime_ps": 110, "percent_of_heat": 9.2}, {"branch": 1, "at": "q = (2/9, 0, 0)", "equivalent_wavevectors": 6, "frequency_cm-1": 33, "speed_km_per_s": 3.7, "lifetime_ps": 110, "percent_of_heat": 9.2}, {"branch": 1, "at": "q = (2/9, 2/9, 0)", "equivalent_wavevectors": 12, "frequency_cm-1": 47, "speed_km_per_s": 3.8, "lifetime_ps": 63, "percent_of_heat": 8.7}, {"branch": 1, "at": "q = (4/9, 2/9, 0)", "equivalent_wavevectors": 24, "frequency_cm-1": 74, "speed_km_per_s": 3.6, "lifetime_ps": 20, "percent_of_heat": 4.1}, {"branch": 3, "at": "q = (1/3, 1/9, 1/9)", "equivalent_wavevectors": 24, "frequency_cm-1": 102, "speed_km_per_s": 6.5, "lifetime_ps": 3.2, "percent_of_heat": 2.4}, {"branch": 1, "at": "q = (1/3, 1/9, 1/9)", "equivalent_wavevectors": 24, "frequency_cm-1": 56, "speed_km_per_s": 3.7, "lifetime_ps": 9.3, "percent_of_heat": 2.2}, {"branch": 3, "at": "q = (2/9, 2/9, 0)", "equivalent_wavevectors": 12, "frequency_cm-1": 87, "speed_km_per_s": 6.6, "lifetime_ps": 5.1, "percent_of_heat": 2.1}], "heat_capacity_weighted_anharmonic_linewidth_percent_of_frequency": 3.8, "cubic_forces_at_classical_thermal_displacements_percent_of_harmonic": 21, "four_phonon_percent_of_heat_carrying_phonons_scattering": 11, "tunnelling_percent_of_conductivity": 9}, "structure": {"cell": {"a": 8.333}, "sites": [["Ni", "24d", 0, 0.25, 0.25], ["Mn", "4a", 0, 0, 0], ["O", "8c", 0.25, 0.25, 0.25], ["O", "24e", 0.2287, 0, 0]], "relaxed_in": "r²SCAN+U (U = 2.4 eV on Ni and 1.7 eV on Mn)", "starting_structure": "a measured one from the Crystallography Open Database"}, "ground_state": {"method": "r²SCAN+U", "program": "dft", "energy_above_hull_meV_per_atom": 1, "magnetic_order": "ferrimagnetic", "kind_of_order_is_decided_in_this_method": false}, "notes_on_the_results": {"notes": ["The forces are those of the ferrimagnetic state that was calculated, at 0 K. Its spins then have less symmetry than the crystal, so the fit averages the force constants over their domains, and misses the harmonic forces by 2.6%. Heat that the spins carry is left out, and so is their scattering of phonons. That scattering would lower the lattice's part, above all where the spins are disordered. In our test at 300 K, MnF₂, MnO and MnTe, and NiO and Fe₂O₃ with a U, came out at 0.7 to 1.4 times their measured conductivities, but Cr₂O₃ at 3.4 times.", "The conductivity would be 12% higher without four-phonon scattering, and unchanged in the relaxation-time approximation.", "Our own correction for the longest sound waves, which phono3py's mesh samples poorly, gives 15% of the conductivity.", "Tunnelling isn't calculated again for the mean values without four-phonon scattering, with one isotope of each element and in grains, but is held at 0.68 W/(m K).", "By the fitted force constants, the lowest optical mode at Γ is 155 cm⁻¹, with 95% of its kinetic energy on Ni; and the lowest mode of the waves that double the cell, at L, is 117 cm⁻¹, moving the atoms mostly across the wavevector, with 64% of its kinetic energy on Ni, 21% on O (17% on O2) and 14% on Mn.", "A separate calculation of its harmonic spectrum, by frozen waves, found no imaginary mode at its own wavevectors.", "The remaining notes are on the crystal's structure and ground state.", "The magnetic order is undecided, since most of the net moment is that of Mn spins, alone or in chains or layers, on which the other spins' couplings largely cancel, and no order was obtained that differs only in that these alternate.", "In its magnetic order, a distortion strains the crystal by up to 0.3%, which is averaged out in the structure that is given."]}, "run_times": {"this_property": ["Drawing of randomly displaced supercells: 1 s on 4 vCPUs (AMD EPYC).", "r²SCAN+U single point, 35 runs (spin-polarised): from 15 s (60 atoms, 6 k-points) to 2.0 min (60 atoms, 12 k-points) on 16 vCPUs, summing to 25 min.", "r²SCAN+U single point, 9 runs (spin-polarised): from 38 s (45 atoms, 9 k-points) to 3.1 min (75 atoms, 6 k-points) on 4 vCPUs, summing to 13 min.", "r²SCAN+U single point, 2 runs (9 k-points, spin-polarised): 4 s (60 atoms) and 4 s (75 atoms) on one H100 GPU.", "PBEsol+U single point, 2 runs (15 atoms, spin-polarised): 8 s (4×4×4 k-mesh) and 14 s (7×7×7 k-mesh) on 4 vCPUs (AMD EPYC).", "PBEsol+U relaxation (15 atoms, 4×4×4 k-mesh, spin-polarised, 4 steps): 11 s on 4 vCPUs (AMD EPYC).", "PBEsol+U single point with band energies, 2 runs (15 atoms, 7×7×7 k-mesh, spin-polarised): 13 s (bands at 61 k-points) and 18 s (bands at 63 k-points) on 16 vCPUs (AMD EPYC).", "PBEsol+U single point with band energies, 2 runs (15 atoms, 7×7×7 k-mesh, spin-polarised): 19 s (bands at 15 k-points) and 22 s (bands at 26 k-points) on 4 vCPUs (AMD EPYC).", "PBEsol+U DFPT permittivity and Born charges with their ground state (15 atoms, 5×5×5 k-mesh, 6×6×6 k-mesh for the field's response in a reduced basis, spin-polarised): 1.9 min on 16 vCPUs (Intel Xeon).", "phono3py and FourPhonon, phonon Boltzmann transport with three-phonon scattering and randomly sampled four-phonon processes, after a fit of force constants to given forces (15 atoms, 729 three-phonon q-points): 1.9 min on 16 vCPUs (AMD EPYC).", "Together these used 8.8 vCPU-hours and 8 s of an H100."]}}